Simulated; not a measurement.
{"formula": "YBiO4", "space_group": "P2_1/c", "property": "electric field gradients and quadrupole couplings", "method": {"name": "r²SCAN", "program": "dft", "known_error": "In our tests on 74 crystals, 83 quadrupole couplings of various elements lay typically 10% from the measured ones, and within 25% four times in five, though small ones can be far off."}, "notes": ["The gradients are for atoms at rest. Vzz is the tensor's principal value of largest size. A coupling is the size of eQVzz/h, for the isotope's tabulated quadrupole moment Q (Stone, IAEA, INDC(NDS)-0833, 2021, and for Bi arXiv:2503.19488). A site's number counts its element's sites in the structure's order. The gradients are calculated with harder PAW data than usual, which can change the gradients at elements other than Bi by about a tenth.", "Spin–orbit coupling is left out, which can move the gradients at and beside Bi. In our tests it moved some heavy elements' by next to nothing, and Bi's in Bi₂Se₃ by over half.", "The remaining notes are on the crystal's structure and ground state.", "The gap in r²SCAN is typically 20 to 30% too narrow, by our tests."], "caution": "Some of these results are doubtful; see the notes after them.", "structure": {"cell": {"a": 7.716, "b": 5.446, "c": 7.712, "beta": 96.36}, "sites": [["Y", "4e", 0.1343, 0.2315, 0.3858], ["Bi", "4e", 0.3389, 0.7275, 0.1795], ["O", "4e", 0.1085, 0.5074, 0.1663], ["O", "4e", 0.1623, 0.0037, 0.112], ["O", "4e", 0.3296, 0.5941, 0.9249], ["O", "4e", 0.419, 0.0986, 0.8215]], "relaxed_in": "r²SCAN", "starting_structure": "a calculated one from the Alexandria database"}, "values": {"sites": {"Y": {"Vzz_1e21_V_per_m2": 5.04, "asymmetry": 0.81}, "Bi": {"Vzz_1e21_V_per_m2": 12.5, "asymmetry": 0.43, "Vzz_axis": "at 87° to its shortest bond (to O)", "isotope": "209Bi", "quadrupole_coupling_size_MHz": 127, "highest_NQR_line_MHz": 20.9}, "O1": {"Vzz_1e21_V_per_m2": 8.48, "asymmetry": 0.19, "isotope": "17O", "quadrupole_coupling_size_MHz": 5.25, "highest_NQR_line_MHz": 1.56}, "O2": {"Vzz_1e21_V_per_m2": 10.3, "asymmetry": 0.03, "isotope": "17O", "quadrupole_coupling_size_MHz": 6.41, "highest_NQR_line_MHz": 1.92}, "O3": {"Vzz_1e21_V_per_m2": 10.8, "asymmetry": 0.82, "isotope": "17O", "quadrupole_coupling_size_MHz": 6.69, "highest_NQR_line_MHz": 1.82}, "O4": {"Vzz_1e21_V_per_m2": 11.9, "asymmetry": 1.0, "isotope": "17O", "quadrupole_coupling_size_MHz": 7.35, "highest_NQR_line_MHz": 1.95}}}, "ground_state": {"method": "r²SCAN", "program": "dft", "energy_above_hull_meV_per_atom": 0, "magnetic_order": "none"}, "notes_on_the_results": {"notes": ["By Löwdin's projections, Bi's p orbital along the axis of Vzz holds 0.55 electrons, and the two across it 0.56 each on average. These counts move charge from anions to cations, so they compare only between sites with like neighbours, and to about 0.03 electron. In our tests an imbalance of under 0.2 electron followed the gradient poorly.", "Where the asymmetry is near 1, Vzz's sign and axis say little."]}, "run_times": {"this_property": ["r²SCAN single point with electric field gradients (24 atoms, 120 k-points, 800 eV cutoff): 27 s on 16 vCPUs (AMD EPYC).", "r²SCAN single point (24 atoms, 120 k-points): 14 s on 16 vCPUs (AMD EPYC).", "Together these used 11 vCPU-minutes."]}}